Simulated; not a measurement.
{"formula": "C16H12", "space_group": "P2_1/c", "property": "effective masses", "method": {"name": "r²SCAN+rVV10 without spin–orbit coupling or phonons, as the bare bands' conductivity masses, averaged over each edge's carriers at 300 K", "program": "The DFT code and BoltzTraP2 26.3.1"}, "notes": ["A carrier's mass is the harmonic mean over directions.", "The distance to the next band is the least at one k-point, among the states within 0.1 eV of the edge.", "Coordinates of k are in the reciprocal axes of the conventional cell.", "The remaining notes are on the crystal's structure and ground state.", "In a crystal of molecules, the gap in r²SCAN+rVV10 was typically 35 to 45% narrower than by G₀W₀ in our tests."], "structure": {"cell": {"a": 12.077, "b": 5.077, "c": 8.672, "beta": 101.07}, "sites": [["C", "4e", 0.0506, 0.0414, 0.0371], ["C", "4e", 0.0902, 0.2615, 0.1576], ["C", "4e", 0.1682, 0.536, 0.5426], ["C", "4e", 0.2082, 0.1604, 0.153], ["C", "4e", 0.2399, 0.7104, 0.4868], ["C", "4e", 0.3212, 0.193, 0.2146], ["C", "4e", 0.3548, 0.6773, 0.5482], ["C", "4e", 0.3944, 0.0185, 0.1586], ["H", "4e", 0.0623, 0.241, 0.2696], ["H", "4e", 0.0725, 0.037, 0.615], ["H", "4e", 0.2112, 0.6361, 0.9017], ["H", "4e", 0.3524, 0.1579, 0.8016], ["H", "4e", 0.4152, 0.6924, 0.009], ["H", "4e", 0.4845, 0.0359, 0.2023]], "relaxed_in": "r²SCAN+rVV10", "starting_structure": "a measured one from the Crystallography Open Database"}, "values": {"electron_mass_mₑ": 4.5, "electron_masses_by_direction_mₑ": {"along b": 2.9, "at 3° from the normal to the ab plane": 4.2, "at 3° from a": 12}, "electron_density_of_states_mass_mₑ": 7.3, "effective_density_of_conduction_states_at_300_K_per_cm3": 4.9e+20, "conduction_bottom_at": "near k = (0.49, 0.3, 0.02)", "distance_to_the_next_conduction_band_eV": 0.0, "hole_mass_mₑ": 4.7, "hole_masses_by_direction_mₑ": {"at 3° from the normal to the bc plane": 2.7, "along b": 4.5, "at 3° from c": 20}, "hole_density_of_states_mass_mₑ": 7.5, "effective_density_of_valence_states_at_300_K_per_cm3": 5.2e+20, "valence_top_at": "Γ", "distance_to_the_next_valence_band_eV": 0.0}, "ground_state": {"method": "r²SCAN+rVV10", "program": "dft", "energy_above_hull_meV_per_atom": 252, "magnetic_order": "none"}, "notes_on_the_results": {"notes": ["The remaining notes are on the crystal's structure and ground state.", "Its volume ends 7% smaller than in the measured structure from which it began. The calculation leaves out thermal and zero-point expansion."], "on_the_method": {"known_error": "We have no test on crystals of molecules or on bands as narrow as its electrons' and holes', whose masses depend strongly on the functional, and whose real carriers often hop as small polarons."}}, "run_times": {"this_property": ["r²SCAN+rVV10 single point with band energies, 7 runs (56 atoms, 18 k-points): from 6 s (bands at 1 k-point) to 63 s (bands at 233 k-points) on 16 vCPUs (AMD EPYC), summing to 3.5 min.", "BoltzTraP2, band interpolation and Boltzmann transport (56 atoms, 4 bands, 616 irreducible k-points): 12 s on 4 vCPUs (AMD EPYC).", "Together these used 56 vCPU-minutes."]}}